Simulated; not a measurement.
{"formula": "Ba3Ag2In4", "space_group": "C2/m", "property": "plasma frequency and Fermi velocity", "method": {"name": "r²SCAN", "program": "The DFT code and BoltzTraP2 26.3.1", "known_error": "In our tests on 28 metals, its plasma frequencies missed the measured ones by 13% in the median and were mostly too high, most of all in the magnets Fe and FeSn, at 1.7 and 2.6 times the measured."}, "notes": ["BoltzTraP2 interpolated the bands from 1543 irreducible k-points. The sums over the Fermi surface are at 300 K, without spin–orbit coupling. The plasma frequency is Drude's, unscreened. All electrons are taken to have one mean free path λ, which isn't calculated. Correlations that make electrons heavier are left out."], "structure": {"cell": {"a": 11.621, "b": 5.145, "c": 9.983, "beta": 102.14}, "sites": [["Ba", "2a", 0, 0, 0], ["Ba", "4i", 0.3852, 0, 0.3041], ["Ag", "4i", 0.3171, 0, 0.6608], ["In", "4i", 0.115, 0, 0.4267], ["In", "4i", 0.2833, 0, 0.9284]], "relaxed_in": "r²SCAN", "starting_structure": "a calculated one from the Alexandria database"}, "values": {"plasma_frequency_eV": 2.38, "rms_fermi_velocity_1e5_m_per_s": 3.19, "resistivity_times_mean_free_path_1e-16_ohm_m2": 32.7, "lowest_plasma_frequency_eV": 1.88, "highest_plasma_frequency_eV": 2.81, "resistivity_times_mean_free_path_along_best_axis_1e-16_ohm_m2": 24.9, "resistivity_times_mean_free_path_along_worst_axis_1e-16_ohm_m2": 43.0}, "ground_state": {"method": "r²SCAN", "program": "dft", "energy_above_hull_meV_per_atom": 88, "magnetic_order": "none"}, "notes_on_the_results": {"notes": ["The plasma frequency is 2.81 eV along b, 2.35 at 4° from [10−1] and 1.88 at 13° from [101], with a root mean square of 2.38. On their own k-mesh, these sums have 0.69 states per eV and atom at the Fermi level.", "The resistivity times λ is 24.9 × 10⁻¹⁶ Ω m² along b, 35.2 at 18° from a and 43.0 at 18° from the normal to the ab plane, with a harmonic mean of 32.7.", "The remaining notes are on the crystal's structure and ground state.", "Another structure of this formula, one from Alexandria in space group C2/m too but with its atoms arranged differently, lies 47 meV per atom below the crystal."]}, "run_times": {"this_property": ["r²SCAN single point with band energies, 7 runs (9 atoms, 180 k-points): from 21 s (bands at 69 k-points) to 76 s (bands at 320 k-points) on 16 vCPUs (Intel Xeon), summing to 5.4 min.", "BoltzTraP2, band interpolation and Boltzmann transport, 4 runs (9 atoms): from 2 s (5 bands, 69 irreducible k-points) to 7 s (6 bands, 1,543 irreducible k-points) on 4 vCPUs (AMD EPYC), summing to 13 s.", "Together these used 87 vCPU-minutes."]}}